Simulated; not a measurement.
{"formula": "Li2CaMoF8", "space_group": "I-4", "property": "refractive index and optical absorption", "method": {"name": "r²SCAN+U by independent particles, moved to HSE06's gap, without excitons, local fields, phonons or spin–orbit coupling", "program": "dft", "known_error": "We have no test on magnets, and in our tests on 54 other crystals with direct gaps over 1.2 eV, it missed the refractive index measured below the gap by 3% on average."}, "notes": ["In a magnet one shift for all transitions is crude, and those within an ion's own shell, which colour many such crystals, are missing.", "The onsets share the error of HSE06's gap. In our one test on a magnet of a 4d or 5d metal HSE06's gap was about 2 eV wider than the measured one, and in 44 magnetic insulators of 3d metals it missed by 0.7 eV on average.", "The remaining notes are on the crystal's structure and ground state.", "The gap in r²SCAN+U may be too narrow, but a U on Mo or W can also open a gap in a crystal that is really a metal.", "r²SCAN+U can choose the wrong magnetic order, or give one to a crystal that really has none."], "caution": "The crystal's structure or ground state is in some doubt; see the notes after the results.", "values": {"refractive_index_at_long_wavelengths": 1.59, "electronic_permittivity": 2.54, "refractive_index_at_589_nm": 1.61, "refractive_index_at_589_nm_by_polarisation": {"across c": 1.61, "along c": 1.62}, "birefringence_at_long_wavelengths": 0.015, "birefringence_at_589_nm": 0.016, "abbe_number": 44, "onset_of_direct_absorption_at_1_per_μm_eV": 4.03, "onset_above_band_gap_eV": 0.44, "onset_of_direct_absorption_at_10_per_μm_eV": 4.06, "direct_absorption_at_589_nm_per_μm": 0, "efficiency_of_an_ideal_solar_cell_0.5_μm_thick_by_direct_absorption_percent": 0.0}, "structure": {"cell": {"a": 5.05, "c": 10.415}, "sites": [["Li", "2a", 0, 0, 0], ["Li", "2c", 0, 0.5, 0.25], ["Ca", "2b", 0, 0, 0.5], ["Mo", "2d", 0, 0.5, 0.75], ["F", "8g", 0.1688, 0.269, 0.8974], ["F", "8g", 0.2046, 0.777, 0.334]], "relaxed_in": "r²SCAN+U (U = 2.7 eV on Mo)", "starting_structure": "a calculated one from the Alexandria database"}, "ground_state": {"method": "r²SCAN+U", "program": "dft", "energy_above_hull_meV_per_atom": 31, "magnetic_order": "ferromagnetic", "kind_of_order_is_decided_in_this_method": false}, "notes_on_the_results": {"notes": ["Every transition is moved up by 0.34 eV, which makes the least direct gap 4.03 eV, as in HSE06. The band gap in HSE06 is 3.59 eV, and without a phonon or the flip of a spin nothing is absorbed between the two.", "The transition across r²SCAN+U's least direct gap, at Γ, is weak: its Kane energy 2|p|²/m is 0.21 eV, as a mean over polarisations (0.32 across c and 0.00 along c). That is summed over the 2 transitions within about 0.03 eV of the lowest. No transition at that point up to 3.0 eV higher has a mean Kane energy of 1 eV. But absorption is strong just above that gap, so the transition across the least direct gap doesn't describe the edge.", "Up to 11 eV, the mean ε₂, smoothed by 0.1 eV, has peaks of 4.2 at 8.9 eV and 2.5 at 9.8 eV.", "The remaining notes are on the crystal's structure and ground state.", "The magnetic order is undecided, since the lowest states are too close to rank with confidence.", "The gap depends on the order: in r²SCAN+U and on the same k-points, another state, with opposed spins and no net moment, has a gap that is 0.23 eV wider."]}, "run_times": {"this_property": ["HSE06 single point, 2 runs (12 atoms, 4×4×4 k-mesh, spin-polarised): 25 to 32 s each on 16 vCPUs (Intel Xeon).", "PBEsol+U single point, 2 runs (12 atoms, 16 k-points, spin-polarised): 7 to 13 s each on 4 vCPUs (Intel Xeon).", "PBEsol+U search for the lowest filling of the orbitals (12 atoms, 16 k-points, spin-polarised, light settings): 10 s on 4 vCPUs (Intel Xeon).", "r²SCAN+U single point with independent-particle optics (12 atoms, 288 k-points, 144-point k-mesh for the optics, 86 bands, k·p interpolation between the k-points, spin-polarised): 86 s on 4 vCPUs (Intel Xeon).", "r²SCAN+U single point with independent-particle optics (12 atoms, 288 k-points, 1 k-point for the optics, 30 empty bands, spin-polarised): 80 s on 4 vCPUs (Intel Xeon).", "Together these used 28 vCPU-minutes."]}}